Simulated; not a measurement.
{"subject": "A step of wet etching: the Si–O bond of Si(CH₃)₃–OSi(OH)₃, attacked in water by HO₂⁻, keeping its O–O bond, with 3 further water molecules", "context": "The cluster is a free molecule that stands for one site of a silylated oxide or low-k film, with no lattice to hold it. The etchant is met in the SC-1 clean. Clusters and etchants are crossed systematically, so this needn't be a workable etch, and one step's rate isn't a film's etch rate.", "cluster_smiles": "C[Si:1](C)(C)[O:2][Si](O)(O)O", "etchant_smiles": "[O-:3]O", "numbered_atoms": "1 is the centre, 2 leaves it, and 3 or an atom like it attacks. Protons on N, O, S and halogens are free to move, so the names are of the starting forms.", "total_charge": -1, "method": {"search": "A learned potential (OrbMol-v2), with a correction for the solvent that we fitted to DFT, searched at random for the complexes, intermediates and saddles, with protons passing directly or by way of the other molecules. It kept only paths on which the named etchant breaks the named bond, though a water may bind the centre too, and which leave the cluster's other bonds whole. So an attack by another of the molecules, on another bond or on a capping group may be faster. Most of that search ran on a quicker network that we taught to copy the potential, which then refined the lowest. All structures are closed shells, so no path by way of radicals, or of the solid's own electrons and holes, was searched.", "structures_and_vibrations": "B3LYP-D4 in PySCF, in a C-PCM continuum of water with SMD's radii (but at least 2 Å for metals), then converged the lowest candidates, followed each saddle downhill to both its ends by relaxations in short steps, and gave the vibrations, by differences of its forces. Its basis is def2-SVP on H to F, and def2-TZVP on heavier atoms without the main groups' f functions, with diffuse functions on N, chalcogens and halogens. Every structure, vibration and energy here is from DFT or beyond. ", "energies": "Final energies are single points by PySCF, in the def2-TZVPD basis with density fitting, in SMD's continuum of water at 25 °C, with SMD18's radii for Br and I and at least 2 Å for each metal. Elements past Kr have def2's scalar-relativistic core potentials, and there is no other relativity, no spin–orbit coupling and no counterpoise correction. The second continuum is C-PCM, with 1.2 times the van der Waals radii (1.32 Å for H, and at least 2.4 Å for metals) and no surface tensions. The values in a vacuum are on the same structures. There most ions with two or more negative charges don't bind their last electrons, which only the basis holds in. CCSD(T) is a composite estimate of its basis limit in a vacuum, with ωB97M-V's solvation energy added: Hartree–Fock in quadruple zeta, MP2's correlation extrapolated from triple and quadruple zeta (both by PySCF), and Psi4's DLPNO-CCSD(T) less its local MP2 in triple zeta, with its normal cut-offs, but for a tight one on pairs and looser ones on triples. The bases are jun-cc-pV(n+d)Z for H, B to F and Al to Cl, cc-pwCVnZ for the d block, and aug-cc-pwCVnZ less its highest diffuse shell for the heavier p block, with core potentials from Cu on. The d block's outer cores and the heavier p block's d shells are correlated, and other cores are frozen. On 14 small reactions of ours, the local approximation was 0.014 eV (0.6% of their mean size) from canonical CCSD(T) on average, and at most 0.04 eV (3%), and bound every complex a little too weakly.", "charges_and_bond_orders": "Charges, Wiberg's bond orders (both in intrinsic atomic orbitals) and frontier levels are ωB97M-V's in SMD. Atoms are numbered by their lines in that point's own structure, and angles are in degrees.", "free_energies": "A free energy adds to each method's energy the zero-point and thermal terms of a rigid rotor and harmonic oscillator, with Grimme's free-rotor entropy for soft modes, at 1 mol/L. Each state is the lowest arrangement that was found for it, with no symmetry number or entropy of conformers, so values are for one bond. Changes of conformer and of hydrogen bonds, the moves of protons away from an intermediate's centre or within the reactants' and products' complexes, and a metal's uptake of water are all taken to be fast.", "barriers_and_rates": "The barrier is the largest rise in free energy along the path, from the separate reactants, their complex, or any intermediate that is reached before that rise's top. B3LYP-D4, with estimated thermal terms, judges which minima off the path are so reached. But where such a minimum seemed deep enough to raise the barrier, and its way in lay within about 30 kJ/mol of that top, ωB97M-V at 25 °C settles it for all methods. Every method's barrier is along the path that is lowest by ωB97M-V, which needn't be its own lowest. Rates are Eyring's, with no tunnelling or recrossing. The continuum is that of pure water at 25 °C at every temperature, which is a rough stand-in for a hot or concentrated bath, and its own entropy is counted in the energy. Bringing molecules together costs a gas's entropy here, so a barrier from the separate reactants probably grows too fast with temperature, by roughly 15 kJ/mol in 100 K, and these rates give no reliable activation energy."}, "known_errors": "These calculations missed their check against measurements, in every method. On 31 measured rates of molecules in water, ωB97M-V's barriers are 13 kJ/mol (17%) off on average, which is over a hundredfold in rate. It orders 49 of 53 clearly different pairs of molecules' rates rightly, but its differences are about as far off as the measured ones are large. Against 19 etch rates of Si, Ge and their compounds, each taken as one site's barrier, it's 27 kJ/mol (30%) off, and orders only 16 of 21 clear pairs rightly, so it doesn't predict selectivities. Its 22 activation energies are 30 kJ/mol (51%) too low on average. No molecule tested an oxidation, fluoride's attack on Si, or any bond of Si or Ge but Si–O, and nothing tested HfO₂, ZrO₂, a low-k film or any III–V compound but AlN. For Si–O bonds, ωB97M-V's barriers are 13 kJ/mol (19%) too high on average for four methylsiloxanes with H₃O⁺ and OH⁻, but 30 (30%) too low against six etch rates of silica. In our own tests, three new searches in place of the one, with an earlier and less thorough way of following them up, moved 102 barriers by 4 kJ/mol (6%) on average, 13 of them by over 10, and by at most 26. Converging and vibrating the structures again in a triple-zeta basis on every atom moved 21 smaller cases' barriers by 1.2 kJ/mol (1.4%) on average, and by at most 4. The forces leave out the grid's response. Adding it, on a finer grid, moved 34 structures' free energies by 0.3 kJ/mol on average (0.4% of a typical barrier), and by at most 3.", "separate_reactants": {"about": "The zero of every level is the cluster alone at 1 mol/L, and the etchant together with its waters at 1 mol/L, each in the continuum. The etchant's waters are arranged as in a further search, for forms with fewer hydrogen bonds, whose softer vibrations lower the free energy. ", "cluster": {"centre": "Si2", "centre's_charge": 1.6, "centre's_neighbours": [{"atoms": "Si2–O5", "group": "O(Si), which leaves", "length_ang": 1.676, "bond_order": 0.69, "charge": -1.01, "hydrogen_bonds_accepted": 0}, {"atoms": "Si2–C1", "group": "CH₃", "length_ang": 1.861, "bond_order": 0.84, "charge": -0.91, "angle_from_the_leaving_atom": 106}, {"atoms": "Si2–C3", "group": "CH₃", "length_ang": 1.864, "bond_order": 0.83, "charge": -0.92, "angle_from_the_leaving_atom": 108}, {"atoms": "Si2–C4", "group": "CH₃", "length_ang": 1.864, "bond_order": 0.83, "charge": -0.92, "angle_from_the_leaving_atom": 108}], "highest_filled_eV": -10.325, "lowest_empty_eV": 0.655, "imaginary_modes_counted_as_real_per_cm": ["32i"]}, "etchant_with_its_waters": {"molecules": "HO₂⁻ + 3 H₂O", "highest_filled_eV": -8.871, "imaginary_modes_counted_as_real_per_cm": ["54i"]}}, "mechanism": "associative: the centre takes a new group, and the bond breaks afterwards", "lowest_path_found": [{"point": "the reactants' complex", "molecules": "Si₂C₃H₁₁O₄⁻ + H₂O₂ + 3 H₂O", "free_energy_at_25_C_kJ_per_mol": {"ωB97M-V": -1.3, "PBE0-D3(BJ)": -5.9, "r²SCAN-D4": -8.4, "LC-ωPBE-D3(BJ)": 1.3, "ωB97M-V in C-PCM": -3.2}, "energy_without_thermal_terms_by_ωB97M-V_kJ_per_mol": -82.7, "centre": "Si2", "centre's_charge": 1.59, "centre's_neighbours": [{"atoms": "Si2–O5", "group": "O(Si), which leaves", "length_ang": 1.666, "bond_order": 0.72, "charge": -1.01, "hydrogen_bonds_accepted": 0}, {"atoms": "Si2–C1", "group": "CH₃", "length_ang": 1.865, "bond_order": 0.82, "charge": -0.91, "angle_from_the_leaving_atom": 108}, {"atoms": "Si2–C3", "group": "CH₃", "length_ang": 1.868, "bond_order": 0.82, "charge": -0.91, "angle_from_the_leaving_atom": 109}, {"atoms": "Si2–C4", "group": "CH₃", "length_ang": 1.865, "bond_order": 0.83, "charge": -0.91, "angle_from_the_leaving_atom": 107}]}, {"point": "saddle 1", "what": "Between the two ends of its descents, Si2–O11 forms.", "unstable_mode_per_cm": "66i", "that_mode_mostly_changes": ["Si2–O11"], "free_energy_at_25_C_kJ_per_mol": {"ωB97M-V": 60.4, "PBE0-D3(BJ)": 70.9, "r²SCAN-D4": 62.3, "LC-ωPBE-D3(BJ)": 72.0, "ωB97M-V in C-PCM": 62.5}, "energy_without_thermal_terms_by_ωB97M-V_kJ_per_mol": -16.8, "note": "By ωB97M-V, with the thermal terms, it lies under a neighbouring minimum, and so is no barrier from that side.", "centre": "Si2", "centre's_charge": 1.52, "centre's_neighbours": [{"atoms": "Si2–O5", "group": "O(Si), which leaves", "length_ang": 1.766, "bond_order": 0.56, "charge": -1.03, "hydrogen_bonds_accepted": 0}, {"atoms": "Si2–C1", "group": "CH₃", "length_ang": 1.882, "bond_order": 0.83, "charge": -0.88, "angle_from_the_leaving_atom": 96}, {"atoms": "Si2–C3", "group": "CH₃", "length_ang": 1.885, "bond_order": 0.83, "charge": -0.88, "angle_from_the_leaving_atom": 95}, {"atoms": "Si2–C4", "group": "CH₃", "length_ang": 1.874, "bond_order": 0.84, "charge": -0.88, "angle_from_the_leaving_atom": 98}, {"atoms": "Si2–O11", "group": "O(O)", "length_ang": 2.311, "bond_order": 0.21, "charge": -0.54, "hydrogen_bonds_accepted": 2, "angle_from_the_leaving_atom": 172}]}, {"point": "intermediate 1", "what": "an adduct", "molecules": "Si₂C₃H₁₃O₆⁻ + 3 H₂O", "free_energy_at_25_C_kJ_per_mol": {"ωB97M-V": 60.9, "PBE0-D3(BJ)": 72.8, "r²SCAN-D4": 63.5, "LC-ωPBE-D3(BJ)": 73.8, "ωB97M-V in C-PCM": 58.7}, "energy_without_thermal_terms_by_ωB97M-V_kJ_per_mol": -22.6, "centre": "Si2", "centre's_charge": 1.5, "centre's_neighbours": [{"atoms": "Si2–O5", "group": "O(Si), which leaves", "length_ang": 1.881, "bond_order": 0.43, "charge": -1.03, "hydrogen_bonds_accepted": 1}, {"atoms": "Si2–C1", "group": "CH₃", "length_ang": 1.9, "bond_order": 0.81, "charge": -0.87, "angle_from_the_leaving_atom": 91}, {"atoms": "Si2–C3", "group": "CH₃", "length_ang": 1.893, "bond_order": 0.82, "charge": -0.88, "angle_from_the_leaving_atom": 90}, {"atoms": "Si2–C4", "group": "CH₃", "length_ang": 1.886, "bond_order": 0.82, "charge": -0.88, "angle_from_the_leaving_atom": 91}, {"atoms": "Si2–O11", "group": "O(O)", "length_ang": 1.952, "bond_order": 0.4, "charge": -0.55, "hydrogen_bonds_accepted": 1, "angle_from_the_leaving_atom": 173}]}, {"point": "saddle 2", "what": "Between the two ends of its descents, Si2–O5 breaks.", "unstable_mode_per_cm": "83i", "that_mode_mostly_changes": ["Si2–O5"], "free_energy_at_25_C_kJ_per_mol": {"ωB97M-V": 72.4, "PBE0-D3(BJ)": 81.3, "r²SCAN-D4": 73.6, "LC-ωPBE-D3(BJ)": 84.2, "ωB97M-V in C-PCM": 73.5}, "energy_without_thermal_terms_by_ωB97M-V_kJ_per_mol": -13.8, "centre": "Si2", "centre's_charge": 1.52, "centre's_neighbours": [{"atoms": "Si2–O5", "group": "O(Si), which leaves", "length_ang": 2.309, "bond_order": 0.2, "charge": -1.03, "hydrogen_bonds_accepted": 2}, {"atoms": "Si2–C1", "group": "CH₃", "length_ang": 1.875, "bond_order": 0.83, "charge": -0.89, "angle_from_the_leaving_atom": 85}, {"atoms": "Si2–C3", "group": "CH₃", "length_ang": 1.878, "bond_order": 0.83, "charge": -0.89, "angle_from_the_leaving_atom": 86}, {"atoms": "Si2–C4", "group": "CH₃", "length_ang": 1.882, "bond_order": 0.84, "charge": -0.87, "angle_from_the_leaving_atom": 83}, {"atoms": "Si2–O10", "group": "O(O)", "length_ang": 1.805, "bond_order": 0.54, "charge": -0.57, "hydrogen_bonds_accepted": 0, "angle_from_the_leaving_atom": 173}]}, {"point": "the products' complex", "molecules": "SiC₃H₁₀O₂ + SiH₃O₄⁻ + 3 H₂O", "free_energy_at_25_C_kJ_per_mol": {"ωB97M-V": 18.8, "PBE0-D3(BJ)": 15.9, "r²SCAN-D4": 9.6, "LC-ωPBE-D3(BJ)": 24.4, "ωB97M-V in C-PCM": 17.0}, "energy_without_thermal_terms_by_ωB97M-V_kJ_per_mol": -58.6, "centre": "Si2", "centre's_charge": 1.57, "centre's_neighbours": [{"atoms": "Si2–O5", "group": "O(Si), which leaves", "length_ang": 4.15, "bond_order": 0, "charge": -1.03, "hydrogen_bonds_accepted": 3}, {"atoms": "Si2–C1", "group": "CH₃", "length_ang": 1.861, "bond_order": 0.85, "charge": -0.91}, {"atoms": "Si2–C3", "group": "CH₃", "length_ang": 1.86, "bond_order": 0.85, "charge": -0.91}, {"atoms": "Si2–C4", "group": "CH₃", "length_ang": 1.86, "bond_order": 0.84, "charge": -0.91}, {"atoms": "Si2–O10", "group": "O(O)", "length_ang": 1.717, "bond_order": 0.65, "charge": -0.54, "hydrogen_bonds_accepted": 1}]}], "barrier": {"at_25_C_kJ_per_mol": {"ωB97M-V": 73.7, "PBE0-D3(BJ)": 87.2, "r²SCAN-D4": 82.0, "LC-ωPBE-D3(BJ)": 84.2, "ωB97M-V in C-PCM": 76.7}, "range_over_the_methods_kJ_per_mol": 13.5, "that_range_as_percent_of_ωB97M-V's_barrier": 18, "by_ωB97M-V_it_runs": "from the reactants' complex to saddle 2", "its_parts_by_ωB97M-V_kJ_per_mol": {"energy_in_a_vacuum": 59.6, "the_continuum": 9.3, "zero_point_energy": 0.6, "thermal_enthalpy": -1.6, "minus_T_times_entropy": 5.8}, "the_same_rise_by_the_structures'_B3LYP-D4_kJ_per_mol": 94.4}, "rates": [{"celsius": 25, "barrier_by_ωB97M-V_kJ_per_mol": 73.7, "log10_of_the_rate_per_second_with_1_mol_per_L_of_etchant": {"ωB97M-V": -0.1, "PBE0-D3(BJ)": -2.5, "r²SCAN-D4": -1.6, "LC-ωPBE-D3(BJ)": -2.0, "ωB97M-V in C-PCM": -0.6}, "log10_of_the_dilute_rate_constant_from_the_separate_reactants_by_ωB97M-V_L_per_mol_s": 0.1}, {"celsius": 80, "barrier_by_ωB97M-V_kJ_per_mol": 85.1, "log10_of_the_rate_per_second_with_1_mol_per_L_of_etchant": {"ωB97M-V": 0.3, "PBE0-D3(BJ)": -1.0, "r²SCAN-D4": 0.1, "LC-ωPBE-D3(BJ)": -1.5, "ωB97M-V in C-PCM": 0.1}}], "net_reaction": {"about": "That bond's reaction with the neutral reagent, between separate molecules in the continuum with no explicit water, each at 1 mol/L but for water, which is pure. Against eight measured equilibria, ωB97M-V's net reactions are 28 kJ/mol (109%) too favourable for the four in which HF replaces a borate's OH, and 6 (47%) off on average for the rest.", "smiles": "C[Si](C)(C)O[Si](O)(O)O + OO >> C[Si](C)(C)OO + O[Si](O)(O)O", "free_energy_at_25_C_kJ_per_mol": {"ωB97M-V": 18.1, "PBE0-D3(BJ)": 19.9, "r²SCAN-D4": 15.0, "LC-ωPBE-D3(BJ)": 22.9, "CCSD(T)": 18.3, "ωB97M-V in C-PCM": 18.8}, "energy_without_thermal_terms_by_ωB97M-V_kJ_per_mol": 25.0}, "other_saddles_or_held_points": {"about": "These are the structures' own B3LYP-D4 energies, with no thermal terms, above the reactants' complex. None is on the paths above.", "list": [{"between": ["the reactants' complex", "the products' complex"], "is_a_saddle": true, "energy_kJ_per_mol": 104.7, "changing_bonds_ang": ["Si–O 1.95", "Si–O 1.82"]}]}, "starts_in_the_search": 10412, "series": ["Si–OSi(OH)₃, with OH or CH₃ on the centre, in which what changes is the number of CH₃ groups on the centre", "Si(CH₃)₃–OSi(OH)₃ with each etchant"], "structures_ang": {"the separate cluster": ["C 0.528 1.488 2.069", "Si 0.647 0.422 0.548", "C 1.447 1.340 -0.864", "C 1.530 -1.180 0.903", "O -0.928 0.057 0.106", "Si -1.859 -0.747 -0.932", "O -2.754 -1.910 -0.203", "O -0.844 -1.360 -2.069", "O -3.027 0.198 -1.583", "H 0.018 0.955 2.888", "H -0.031 2.415 1.860", "H 1.535 1.771 2.421", "H 0.890 2.262 -1.099", "H 1.481 0.718 -1.773", "H 2.481 1.623 -0.605", "H 1.024 -1.739 1.708", "H 1.561 -1.822 0.007", "H 2.569 -0.990 1.221", "H -2.290 -2.606 0.285", "H -1.220 -1.874 -2.798", "H -2.757 0.979 -2.088"], "the reactants' complex": ["C 1.465 -2.633 -2.321", "Si 1.370 -1.057 -1.327", "C 2.245 -1.254 0.311", "C 2.077 0.380 -2.282", "O -0.238 -0.719 -1.053", "Si -1.390 -0.804 0.102", "O -1.480 -2.430 0.436", "O -1.080 0.096 1.386", "O -2.827 -0.359 -0.589", "O -3.515 1.980 0.759", "O -3.030 1.649 2.080", "O 0.409 2.239 0.971", "O -1.639 3.723 0.008", "O 0.271 -0.951 3.423", "H 1.019 -3.475 -1.767", "H 0.927 -2.529 -3.277", "H 2.514 -2.890 -2.546", "H 3.310 -1.493 0.153", "H 2.189 -0.326 0.903", "H 1.800 -2.068 0.907", "H 2.005 1.313 -1.699", "H 3.140 0.207 -2.517", "H 1.537 0.528 -3.232", "H -2.095 -2.695 1.135", "H -2.258 1.015 1.868", "H -3.185 0.486 -0.233", "H -2.871 2.688 0.459", "H 1.074 2.033 0.297", "H -0.104 1.386 1.112", "H -1.669 4.555 0.504", "H -0.835 3.244 0.348", "H 1.096 -1.273 3.032", "H -0.234 -0.567 2.649"], "saddle 1": ["C -0.263 -0.945 -1.374", "Si 0.605 0.361 -0.333", "C -0.040 1.016 1.314", "C 1.792 1.463 -1.275", "O 1.788 -0.733 0.390", "Si 1.751 -2.138 1.158", "O 1.722 -3.428 0.121", "O 0.474 -2.358 2.154", "O 3.115 -2.199 2.084", "O -1.310 1.912 -2.445", "O -1.095 1.774 -1.008", "O -0.314 4.226 -0.438", "O -3.013 0.234 -0.017", "O -2.132 -1.888 1.527", "H 0.508 -1.502 -1.932", "H -0.778 -1.673 -0.728", "H -0.992 -0.559 -2.096", "H 0.835 1.359 1.892", "H -0.508 0.206 1.892", "H -0.753 1.847 1.247", "H 1.316 1.975 -2.122", "H 2.208 2.234 -0.604", "H 2.638 0.869 -1.658", "H 2.325 -3.401 -0.636", "H 0.652 4.178 -0.398", "H 3.313 -3.034 2.533", "H -1.960 1.216 -2.641", "H -2.307 0.852 -0.385", "H -0.604 3.282 -0.638", "H -2.404 -1.116 0.967", "H -3.596 0.802 0.508", "H -2.525 -2.659 1.092", "H -0.451 -2.172 1.850"], "intermediate 1": ["C -0.602 -0.794 -1.618", "Si 0.264 0.577 -0.629", "C -0.373 1.347 0.979", "C 1.867 1.274 -1.335", "O 1.210 -0.712 0.362", "Si 0.810 -2.049 1.156", "O 0.742 -3.392 0.189", "O -0.635 -2.021 1.924", "O 1.946 -2.335 2.324", "O -0.692 3.166 -1.434", "O -0.874 1.744 -1.702", "O -3.278 1.064 -0.724", "O 3.238 0.190 1.934", "O -3.026 -1.146 0.931", "H 0.175 -1.426 -2.077", "H -1.200 -1.445 -0.963", "H -1.262 -0.432 -2.419", "H 0.470 1.501 1.672", "H -1.068 0.654 1.477", "H -0.889 2.306 0.842", "H 1.722 2.132 -2.007", "H 2.546 1.587 -0.525", "H 2.389 0.483 -1.900", "H 1.482 -3.528 -0.420", "H -2.400 1.369 -1.096", "H 2.559 -1.587 2.467", "H -0.158 3.450 -2.194", "H 2.544 0.012 1.249", "H -3.587 1.799 -0.175", "H -3.472 -1.855 0.444", "H 4.081 0.119 1.462", "H -3.075 -0.360 0.331", "H -1.454 -1.692 1.476"], "saddle 2": ["C 2.110 -0.991 0.314", "Si 0.813 -1.088 -1.036", "C 0.915 0.200 -2.399", "C -0.777 -2.047 -0.729", "O -0.272 0.538 0.193", "Si -1.692 1.224 -0.071", "O -2.984 0.558 0.696", "O -2.217 1.162 -1.642", "O -1.606 2.822 0.397", "O 1.472 -2.492 -1.959", "O 2.832 -2.275 -2.433", "O 0.040 0.048 2.786", "O 1.320 2.661 0.536", "O -2.598 0.177 3.377", "H 1.791 -1.593 1.181", "H 2.281 0.036 0.664", "H 3.068 -1.401 -0.041", "H 0.053 0.090 -3.079", "H 1.824 0.049 -3.002", "H 0.924 1.229 -2.017", "H -0.709 -3.083 -1.097", "H -1.006 -2.074 0.347", "H -1.625 -1.562 -1.236", "H -2.910 0.444 1.675", "H -1.583 1.442 -2.317", "H -0.690 3.129 0.534", "H 2.695 -2.083 -3.376", "H -0.031 0.182 1.793", "H 0.446 -0.824 2.898", "H 1.640 2.638 1.449", "H 0.841 1.793 0.411", "H -1.610 0.116 3.283", "H -2.754 0.977 3.902"], "the products' complex": ["C 2.660 2.497 -0.001", "Si 1.195 1.822 0.927", "C 1.004 2.575 2.617", "C -0.375 1.931 -0.065", "O -0.526 -1.822 -0.065", "Si 0.278 -1.947 -1.441", "O 1.767 -1.229 -1.305", "O 0.566 -3.509 -1.931", "O -0.519 -1.346 -2.746", "O 1.639 0.172 1.091", "O 0.615 -0.548 1.840", "O -1.105 -4.051 1.298", "O -2.960 -0.850 0.091", "O -2.645 0.318 -2.340", "H 3.590 2.385 0.579", "H 2.788 1.987 -0.969", "H 2.509 3.571 -0.200", "H 1.924 2.453 3.212", "H 0.168 2.118 3.169", "H 0.798 3.655 2.523", "H -1.213 1.434 0.447", "H -0.649 2.989 -0.217", "H -0.247 1.466 -1.055", "H 1.871 -0.701 -0.484", "H 1.186 -4.019 -1.389", "H -1.255 -0.701 -2.600", "H 0.141 -1.069 1.091", "H -1.493 -4.669 0.661", "H -0.888 -3.238 0.761", "H -2.040 -1.258 0.042", "H -3.573 -1.600 0.074", "H -2.346 1.225 -2.176", "H -2.866 -0.042 -1.441"]}, "run_times": ["search by a learned potential (OrbMol-v2) plus a model of solvation (33 atoms): 725 s on 32 vCPUs (AMD EPYC).", "convergence of saddles, with the descents to their ends, by B3LYP-D4 in C-PCM water, in PySCF, 3 runs (33 atoms): 1,017 to 1,598 s each on 16 vCPUs (AMD EPYC, Intel Xeon).", "relaxation of the lowest candidates by B3LYP-D4 in C-PCM water, in PySCF, 3 runs (33 atoms): 588 to 657 s each on 16 vCPUs (AMD EPYC, Intel Xeon).", "vibrations by B3LYP-D4 in C-PCM water, in PySCF, 5 runs (33 atoms): 803 to 1,064 s each on 32 vCPUs (AMD EPYC).", "def2-TZVPD single points in PySCF, in four functionals in SMD water, and in ωB97M-V also in C-PCM and a vacuum, 6 runs (33 atoms): 784 to 1,065 s each on 8 vCPUs (AMD EPYC, Intel Xeon).", "search by a learned potential (OrbMol-v2) plus a model of solvation, 3 runs (12 to 21 atoms): 32 to 329 s each on 16 vCPUs (AMD EPYC).", "relaxation of the lowest candidates by B3LYP-D4 in C-PCM water, in PySCF (21 atoms): 327 s on 8 vCPUs (AMD EPYC).", "vibrations by B3LYP-D4 in C-PCM water, in PySCF (21 atoms): 338 s on 16 vCPUs (AMD EPYC).", "relaxation of the lowest candidates by B3LYP-D4 in C-PCM water, in PySCF, 4 runs (4 to 16 atoms): 19 to 139 s each on 4 vCPUs (AMD EPYC).", "vibrations by B3LYP-D4 in C-PCM water, in PySCF, 4 runs (4 to 16 atoms): 13 to 403 s each on 4 vCPUs (AMD EPYC).", "search by a learned potential (OrbMol-v2) plus a model of solvation, 2 runs (4 to 9 atoms): 60 to 208 s each on 4 vCPUs (AMD EPYC).", "def2-TZVPD single points in PySCF, in four functionals in SMD water, and in ωB97M-V also in C-PCM and a vacuum, 5 runs (4 to 21 atoms): 22 to 441 s each on 4 vCPUs (AMD EPYC, Intel Xeon)."]}